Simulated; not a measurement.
{"film": "amorphous In–Ga–Zn oxide (In:Ga:Zn = 2:1:2)", "defect": "one H in an oxygen vacancy", "method": "Plane-wave PAW DFT in VASP 6.6.1, with the potentials In_d, Ga_d_GW, Zn, O and H, at 450 eV, in a periodic amorphous cell of about 72 metal atoms, made self-consistent at the one k-point (¼, ¼, ¼). Each run begins with a rough one in PBEsol, which in a charged cell gives a BRMIX warning, as it starts from neutral atoms. Every run is a single point at a structure that r²SCAN relaxed in our DFT code, in a cell that a learned potential had quenched. A defect's structure is a minimum from a search about one site. It needn't be the lowest there, nor its charge the stable one. The cell has one defect for about 100 O, and a uniform background cancels any charge. Its O are matched to the perfect film's by the least movement, which also names any vacant site, and a distance from the defect is from the nearest of that site and its H. r²SCAN and LAK are meta-GGAs, and HSE06 is a screened hybrid. A shift is a core electron's binding energy, as XPS sees it, less its element's mean in the perfect cell. An initial-state shift has no hole, and is that of the depth of r²SCAN's 1s level, for the metals too. A shift with the hole comes from the cost in total energy of taking an electron from one atom's O 1s, In 3d, Ga 2p or Zn 2p shell and out of the cell, while the valence electrons relax, without spin, and the atoms and the other core electrons are held. That cost less the 1s level's depth is set against its mean over eight O, or two atoms of that metal, drawn at random from the perfect cell, and the difference is added to the initial-state shift. A defect's cell is aligned with the perfect one on the levels of the half of the atoms that lie furthest from the defect. The atoms described are any hydroxyl's O, the nearest metal to any H on metal and, where electrons are trapped, the nearby metal or pair of metals whose spheres gain most s electrons in r²SCAN. Beside an H, those must also match the metals that hold the electrons in our DFT code. If that leaves no O or no metal, the most changed one is added, which is that within 4 Å whose 1s level the defect moves most, up or down. In, Ga and Zn count as bonded to O within 2.65, 2.35 and 2.5 Å, and to H within 2.45, 2.2 and 2.25, and H to O within 1.3.", "film's_making": "The film is modelled by 7 cubic, periodic and stoichiometric cells of 161 atoms, with no surface and no hydrogen of their own. A learned potential cooled each from a melt, at 10 K/ps from 1,900 to 700 K, at no pressure. 1 more of this film's cells was dropped for beginning to crystallise. r²SCAN relaxed the cells to zero pressure, though a cube keeps a shear stress of about 1 GPa, and aged them: it put a vacancy (neutral, and +2) or a proton at each O, or a hydride beside each metal atom, relaxed, undid that and relaxed again, and kept any form that was over 0.04 eV lower with no O–O or metal–metal bond. A wider search can still find lower ones. A sputtered or ALD film isn't made so, and its structure may differ.", "known_errors": "An initial-state shift can have the wrong sign beside a defect: in our first 450 or so defects, r²SCAN's hole added 0.4 to 1.0 eV at a hydroxyl, and took 0.3 to 1.0 eV from a metal with trapped electrons, 0.2 ± 0.1 from a hydride's metal and 0.1 ± 0.2 from an O beside a vacancy. Beside a charged defect that was alone, with no free carriers, the shifts would be roughly 0.2 eV higher for each positive charge and lower for each negative one, which can be 100% of them, and that isn't added. The few drawn atoms leave the zero of the shifts with a hole unsure by about 0.04 eV, or 8% of a shift of 0.5 eV. In five defects' cells, a cutoff of 600 eV or four k-points moved r²SCAN's shifts by at most 0.01 eV, or 2% of their mean size. Between gases, such shifts were within about 5% of those of PySCF with all electrons, though each metal had only two or three gases. No larger cell was tried, and no second code has repeated a film.", "lab_check": "Against hydroxyls' measured O 1s shifts in eight crystalline hydroxides and oxyhydroxides, r²SCAN's were 14% (0.16 eV) off on average, mostly too small, which passes our bar of 25%. LAK's and HSE06's were 12% off. In amorphous InGaZnO₄, ZnGa₂O₄ and ZnAl₂O₄, seven separations of O 1s from a metal's line, less the same in that metal's own oxide, were 92% (0.23 eV) off in r²SCAN, which misses that bar, though the sources themselves scatter by 0.1 to 0.3 eV. The shifts of metal–metal bonds in GaSe and InSe had the right sign and were 33% too small, but are too few for a test. No shift at a vacancy or a hydride was checked.", "series": "XPS shifts: single H atoms in oxygen vacancies in amorphous In–Ga–Zn oxide (In:Ga:Zn = 2:1:2)", "cell": {"name": "cell 2, site 97", "atoms_with_no_defect": "In28 Ga14 Zn28 O91", "side_Å": 12.71, "film's_density_g/cm³": 6.03}, "charge": "−1", "hydrogen_is": "H on metal", "metals_about_the_vacant_site_in_the_perfect_film": "InGaZn", "atoms_within_4_Å_of_the_defect_or_described_below,_by_their_numbers_in_this_cell,_xyz_in_Å": "the vacant site: 0.03 0.22 -0.07; H 160: 0.00 0.00 0.00; Ga 32: 0.94 -1.25 0.62; Zn 51: -1.32 0.79 1.09; In 14: -0.45 1.96 -1.36; O 106: -0.07 1.85 2.06; O 80: -1.64 -2.12 -0.77; O 73: 0.16 -1.16 2.54; O 155: 2.20 -1.31 -1.12; O 97: 2.52 -0.55 1.46; O 124: -2.34 2.01 -0.10; O 75: 1.52 1.69 -2.21; O 133: -1.77 0.82 -2.51; O 70: -2.63 -0.44 1.69; O 83: 0.70 -3.07 0.59; O 122: 0.33 3.58 -0.35; In 1: -1.94 -1.23 -2.58; Ga 29: 2.34 0.03 -2.72; In 19: 1.48 3.14 1.36; In 12: 1.06 0.56 3.40; O 152: 0.73 -0.84 -3.56; Zn 53: -3.48 -1.42 0.09; Zn 58: -1.67 -1.47 3.07; In 8: 3.35 2.21 -0.49", "about_this_form": ["In r²SCAN this form's highest filled level lies over the conduction edge or within 0.3 eV of it, so in a larger cell the band may take its electrons.", "Its H is bonded as at charge +1, and metals nearby trap the two further electrons. Except in Ga-rich films with no In, such forms nearly always lie over their site's form at +1 in HSE06, even with the Fermi level at the conduction edge."], "atoms": [{"line": "O 1s of atom 124", "is": "the most changed O within 4 Å", "neighbours_(and_how_many_O_each_metal_has)": "Zn at 1.99 Å (3 O), Zn at 2.00 Å (4 O), Zn at 2.01 Å (5 O), In at 2.27 Å (5 O)", "from_the_defect_Å": 2.97, "in_the_perfect_film": "Zn at 1.95 Å (5 O), Zn at 1.96 Å (4 O), Zn at 1.99 Å (4 O), In at 2.40 Å (6 O)", "moved_from_there_Å": 0.07, "initial-state_shift_in_r²SCAN_eV": 0.02, "of_which_the_change_from_the_perfect_film_eV": 0.44, "shift_with_the_hole_eV": {"r²SCAN": -0.14, "LAK": -0.16, "HSE06": -0.16}}, {"line": "Ga 2p of atom 32", "is": "the nearest metal to an H on metal", "neighbours": "O at 1.84, 1.91, 2.07 and 2.15 Å; H at 1.68 Å; nearest metal Zn at 2.94 Å", "from_the_defect_Å": 1.68, "in_the_perfect_film": "O at 1.80, 1.85, 1.92, 2.15 and 2.20 Å; nearest metal Zn at 2.94 Å", "moved_from_there_Å": 0.12, "initial-state_shift_in_r²SCAN_eV": 0.47, "of_which_the_change_from_the_perfect_film_eV": 0.52, "shift_with_the_hole_eV": {"r²SCAN": 0.23, "LAK": 0.26, "HSE06": 0.25}}, {"line": "In 3d of atom 8", "is": "a metal with a share of the trapped electrons", "neighbours": "O at 2.17, 2.17, 2.37, 2.47 and 2.56 Å; nearest metal In at 2.79 Å", "from_the_defect_Å": 3.9, "in_the_perfect_film": "O at 2.07, 2.09, 2.12, 2.21 and 2.26 Å; nearest metal Zn at 2.94 Å", "moved_from_there_Å": 0.28, "s_electrons_gained_in_r²SCAN": 0.18, "initial-state_shift_in_r²SCAN_eV": 0.17, "of_which_the_change_from_the_perfect_film_eV": -0.32, "shift_with_the_hole_eV": {"r²SCAN": -0.69, "LAK": -0.71, "HSE06": -0.85}}, {"line": "In 3d of atom 19", "is": "a metal with a share of the trapped electrons", "neighbours": "O at 2.11, 2.14, 2.18, 2.22 and 2.43 Å; nearest metal In at 2.79 Å", "from_the_defect_Å": 3.56, "in_the_perfect_film": "O at 2.08, 2.08, 2.08, 2.10 and 2.28 Å; nearest metal Ga at 3.20 Å", "moved_from_there_Å": 0.27, "s_electrons_gained_in_r²SCAN": 0.05, "initial-state_shift_in_r²SCAN_eV": 0.04, "of_which_the_change_from_the_perfect_film_eV": -0.16, "shift_with_the_hole_eV": {"r²SCAN": -0.55, "LAK": -0.61, "HSE06": -0.68}}], "other_atoms_within_4_Å": {"columns": "the atom (and its neighbours), its distance from the defect in Å, its initial-state shift in r²SCAN, and the change in that from the perfect film, in eV", "rows": ["Zn 51 (3 O and 1 H, was 4 O) 1.87 0.70 1.03", "In 14 (5 O and 1 H, was 6 O) 2.22 -0.01 0.49", "O 106 (In3Zn) 2.69 0.07 0.01", "O 80 (In2Zn) 2.79 -0.73 0.17", "O 73 (InGaZn2) 2.79 0.03 -0.03", "O 155 (InGa3) 2.80 0.34 -0.06", "O 97 (InGa2) 2.96 0.21 0.06", "O 75 (In3Ga) 2.99 -0.14 -0.31", "O 133 (In2Zn2) 3.10 0.02 0.29", "O 70 (GaZn3) 3.15 0.07 0.01", "O 83 (InGaZn) 3.21 -0.25 0.08", "O 122 (In2Ga) 3.39 -0.64 -0.19", "In 1 (4 O) 3.45 0.06 0.12", "Ga 29 (5 O) 3.52 0.11 -0.09", "In 12 (5 O) 3.61 0.34 -0.09", "O 152 (Ga2Zn) 3.71 0.18 0.00", "Zn 53 (5 O) 3.76 -0.53 0.08", "Zn 58 (4 O) 3.79 0.13 0.02"]}, "initial-state_shifts_in_r²SCAN_of_the_cell's_90_O": {"mean_change_from_the_perfect_film_of_the_12_within_4_Å_eV": 0.04, "greatest_eV": {"here": 0.9, "at_the_same_sites_in_the_perfect_film": 0.9}, "number_over_+0.8_eV": {"here": 1, "at_the_same_sites_in_the_perfect_film": 1}}, "rough_addition_to_the_shifts_beside_the_defect_if_it_were_alone,_with_no_background_or_free_carriers,_as_a_point_charge_in_the_film's_calculated_static_permittivity_eV": -0.2, "mean_seconds_for_one_hole_on_16_vCPUs,_with_the_last_two_starting_from_r²SCAN's_orbitals": {"the start in PBEsol": 238, "r²SCAN": 428, "LAK": 555, "HSE06": 2809}, "run_times": ["r²SCAN ground state, with core levels and field gradients, in VASP, 2 runs (161 atoms): 468 to 639 s each on 16 vCPUs (AMD EPYC, Intel Xeon).", "single points with a core hole in r²SCAN, then LAK, then HSE06, in VASP, 4 runs (161 atoms): 2,946 to 4,877 s each on 16 vCPUs (AMD EPYC, Intel Xeon).", "LAK ground state, with core levels and field gradients, in VASP (161 atoms): 545 s on 16 vCPUs (Intel Xeon).", "HSE06 ground state, with core levels and field gradients, in VASP (161 atoms): 3,422 s on 16 vCPUs (AMD EPYC)."]}